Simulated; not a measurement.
{"material": "amorphous Mg₀.₉Nb₀.₁O₁.₁₅ on Si₃Ge", "family": "amorphous insulators on silicon, germanium and other cubic channels", "design": {"channel": "Si3Ge", "host": "Mg", "guest": "Nb", "share": 0.1, "nitrogen": 0}, "what": "one periodic stack of amorphous Mg₀.₉Nb₀.₁O₁.₁₅ and Si₃Ge(001), with two interfaces", "formula": "Mg59Nb6Ge24O90Si64", "method": "A stack is periodic, with two abrupt interfaces on Si₃Ge(001), and has no native oxide, interlayer, hydrogen or fixed charge. The insulator has just enough extra anions to take the electrons of the faces' cut bonds. The channel is an unstrained, ordered cell of eight atoms, and not a random alloy. The insulator was melted and quenched between the faces by the learned potential PET-MAD, with every mass set to 25 u, under restraints that keep the channel whole, its back bonds free of anions, the anions apart and the film unpolarised. Then r²SCAN relaxed it for up to about eight steps at one k-point, with the channel's inner planes held, and lined up the two sides by the potentials at their atoms. The insulator's edges are medians over 6 cells of the glass alone, which PET-MAD quenched and r²SCAN relaxed. They are from PBE0 with 1/ε∞ of exact exchange, in one snapshot of PET-MAD's zero-point and 300 K vibrations. The channel's edges are HSE06's at r²SCAN's lattice, with the valence edge raised as spin–orbit coupling raises r²SCAN's. The code is our DFT code, but for the channel's lattice and spin–orbit shift and the glass's ε∞, which are VASP's.", "check_against_measurements": {"summary": "This method failed its check, against internal photoemission from one group on 12 channels and photoemission from seven groups on silicon. Between channels, a change in the insulator's conduction edge over the channel's valence edge was 0.68 eV off (root mean square), where 0.5 was allowed and predicting no change gives 0.70. A change of insulator was 0.69 eV off for electrons, against 0.64, and 0.87 for holes, against 0.92. Without silica, both were about twice as far off as predicting no change. Against internal photoemission, the conduction edges of insulators other than silica lay 0.5 eV too low on silicon, on average, and 0.5 eV too high on germanium. Barriers for holes were 0.7 eV too high on average, and Al₂O₃'s and HfO₂'s on silicon 0.9 to 2.3 eV too high. Nine of the alloy channels weren't compared, SiGe among them. The channel's gap, which the barrier for electrons subtracts, is unchecked, as are the density, the permittivity and the bonds.", "properties": {}}, "caveats": ["The potential feels no long-range field, and it sets where the ions near the interface end up, and so the interface's dipole. Melting eight pairs again in r²SCAN moved their mean barriers by up to 0.7 eV, and the standard errors leave that out.", "A stack has a gap if r²SCAN gives it over 0.3 eV at its one k-point. The others are averaged in, and the mean is unsound if they are the majority.", "By our own rule, a cell is partly crystallised if its cations' strongest Bragg peak is over half a perfect crystal's. Glassy ones have 0.15 to 0.4 of it, and some lie between.", "The hybrid's gaps of these glasses can miss those of real films by about 2 eV either way. Silica's is 9.9 eV against a measured 8.9 (Afanas'ev and Stesmans, 2000)."], "against_photoemission": "This very pair wasn't compared. In the check's MgO on Si, the insulator's conduction edge over the channel's valence edge is 0.80 eV below one group's measured value, and the barrier for holes is 0.31 eV above what follows from that group's gap of the insulator. This design may miss by another amount.", "this_stack": {"electron_barrier_ev": 1.814, "hole_barrier_ev": 3.025, "r2scan_gap_at_one_k_point_ev": 1.254}, "mean_of_all_stacks": {"electron_barrier_ev": 1.575, "hole_barrier_ev": 3.265, "percent_with_a_gap": 100.0}, "partly_crystallised": false, "strongest_bragg_peak_of_the_cations": 0.254, "mean_atom_of_the_channel_faces": {"bonds_to_insulator_anions": 2.0, "bonds_to_insulator_cations": 0.125, "bonds_along_the_face": 0.0, "share_with_under_four_bonds": 0.0}, "largest_force_left_ev_angstrom": 0.11, "quench_ps": 13.8, "structure_from_learned_potential": {"lattice_angstrom": [[10.99, 0.0, 0.0], [0.0, 10.99, 0.0], [0.0, 0.0, 31.49]], "sites_fractional": [["Si", 0.9811, 0.9832, 0.4366], ["Si", 0.2789, 0.2781, 0.4358], ["Si", 0.0279, 0.5219, 0.4384], ["Si", 0.2348, 0.7259, 0.4382], ["Si", 0.5185, 0.0241, 0.4316], ["Si", 0.7436, 0.2251, 0.4362], ["Si", 0.4834, 0.4913, 0.438], ["Si", 0.7713, 0.7789, 0.4381], ["Ge", 0.1278, 0.3781, 0.3938], ["Si", 0.3773, 0.1339, 0.3917], ["Ge", 0.1259, 0.8712, 0.3961], ["Si", 0.3749, 0.6251, 0.3929], ["Ge", 0.6318, 0.3793, 0.3974], ["Si", 0.8825, 0.1247, 0.3914], ["Ge", 0.6248, 0.8724, 0.3928], ["Si", 0.8818, 0.6323, 0.3969], ["Si", 0.003, 0.2524, 0.3494], ["Ge", 0.2505, 0.0015, 0.3504], ["Si", 0.0012, 0.7506, 0.3498], ["Ge", 0.2521, 0.5018, 0.3478], ["Si", 0.5053, 0.256, 0.3494], ["Ge", 0.7515, 0.0015, 0.348], ["Si", 0.4988, 0.7489, 0.3495], ["Ge", 0.7558, 0.5055, 0.3516], ["Si", 0.1236, 0.1264, 0.3054], ["Si", 0.3764, 0.3736, 0.3054], ["Si", 0.1236, 0.6264, 0.3054], ["Si", 0.3764, 0.8736, 0.3054], ["Si", 0.6236, 0.1264, 0.3054], ["Si", 0.8764, 0.3736, 0.3054], ["Si", 0.6236, 0.6264, 0.3054], ["Si", 0.8764, 0.8736, 0.3054], ["Si", 0.9986, 0.0014, 0.2627], ["Si", 0.2514, 0.2486, 0.2627], ["Si", 0.9986, 0.5014, 0.2627], ["Si", 0.2514, 0.7486, 0.2627], ["Si", 0.4986, 0.0014, 0.2627], ["Si", 0.7514, 0.2486, 0.2627], ["Si", 0.4986, 0.5014, 0.2627], ["Si", 0.7514, 0.7486, 0.2627], ["Ge", 0.1236, 0.3736, 0.2191], ["Si", 0.3764, 0.1264, 0.2191], ["Ge", 0.1236, 0.8736, 0.2191], ["Si", 0.3764, 0.6264, 0.2191], ["Ge", 0.6236, 0.3736, 0.2191], ["Si", 0.8764, 0.1264, 0.2191], ["Ge", 0.6236, 0.8736, 0.2191], ["Si", 0.8764, 0.6264, 0.2191], ["Si", 0.9986, 0.2486, 0.1745], ["Ge", 0.2514, 0.0014, 0.1745], ["Si", 0.9986, 0.7486, 0.1745], ["Ge", 0.2514, 0.5014, 0.1745], ["Si", 0.4986, 0.2486, 0.1745], ["Ge", 0.7514, 0.0014, 0.1745], ["Si", 0.4986, 0.7486, 0.1745], ["Ge", 0.7514, 0.5014, 0.1745], ["Si", 0.1236, 0.1264, 0.1309], ["Si", 0.3764, 0.3736, 0.1309], ["Si", 0.1236, 0.6264, 0.1309], ["Si", 0.3764, 0.8736, 0.1309], ["Si", 0.6236, 0.1264, 0.1309], ["Si", 0.8764, 0.3736, 0.1309], ["Si", 0.6236, 0.6264, 0.1309], ["Si", 0.8764, 0.8736, 0.1309], ["Si", 0.9983, 0.005, 0.0865], ["Si", 0.2524, 0.2447, 0.0884], ["Si", 0.9979, 0.5048, 0.0885], ["Si", 0.2513, 0.7469, 0.0877], ["Si", 0.5007, 0.0004, 0.0887], ["Si", 0.7545, 0.2475, 0.0862], ["Si", 0.5029, 0.4999, 0.0866], ["Si", 0.7487, 0.7486, 0.0889], ["Ge", 0.1163, 0.3662, 0.0478], ["Si", 0.3809, 0.123, 0.0445], ["Ge", 0.1231, 0.8724, 0.0447], ["Si", 0.3794, 0.6274, 0.0436], ["Ge", 0.6302, 0.3727, 0.0416], ["Si", 0.8822, 0.1322, 0.0395], ["Ge", 0.6208, 0.8702, 0.0453], ["Si", 0.8764, 0.6335, 0.0451], ["Si", 0.9905, 0.2767, 0.9948], ["Ge", 0.2698, 0.9786, 0.0006], ["Si", 0.9766, 0.7766, 0.0011], ["Ge", 0.2611, 0.4759, 0.0056], ["Si", 0.4885, 0.2588, 0.0007], ["Ge", 0.761, 0.984, 0.0001], ["Si", 0.4847, 0.765, 0.9992], ["Ge", 0.777, 0.4909, 0.9977], ["Mg", 0.6706, 0.5884, 0.5141], ["Mg", 0.1762, 0.9611, 0.5936], ["O", 0.5158, 0.2233, 0.9522], ["O", 0.0615, 0.2786, 0.7613], ["O", 0.4111, 0.2624, 0.6427], ["O", 0.4686, 0.4803, 0.8997], ["Mg", 0.8953, 0.6457, 0.9196], ["O", 0.2168, 0.311, 0.6956], ["O", 0.8651, 0.2201, 0.7053], ["Mg", 0.3498, 0.4684, 0.5905], ["O", 0.2381, 0.2416, 0.4832], ["O", 0.3147, 0.7134, 0.8184], ["O", 0.5226, 0.4643, 0.6001], ["O", 0.0265, 0.7029, 0.9606], ["Nb", 0.3928, 0.5976, 0.8584], ["O", 0.7087, 0.4795, 0.6565], ["Mg", 0.7259, 0.2661, 0.7438], ["Mg", 0.0477, 0.4685, 0.6284], ["O", 0.5909, 0.9654, 0.7025], ["O", 0.701, 0.689, 0.5667], ["Mg", 0.6409, 0.3503, 0.5702], ["Mg", 0.7777, 0.313, 0.6578], ["O", 0.5567, 0.7058, 0.8685], ["Mg", 0.6516, 0.267, 0.8304], ["O", 0.7043, 0.0026, 0.9477], ["O", 0.3798, 0.8611, 0.9823], ["O", 0.2577, 0.2686, 0.8961], ["O", 0.2254, 0.0961, 0.6337], ["Mg", 0.2784, 0.4816, 0.6934], ["Mg", 0.6154, 0.8449, 0.9136], ["Mg", 0.5969, 0.1138, 0.9079], ["O", 0.8698, 0.8881, 0.4488], ["O", 0.3868, 0.3795, 0.4518], ["Mg", 0.6059, 0.1239, 0.5065], ["Mg", 0.9032, 0.3664, 0.5271], ["O", 0.0476, 0.2862, 0.6356], ["Mg", 0.6016, 0.5862, 0.9188], ["Mg", 0.3617, 0.3371, 0.5182], ["O", 0.8874, 0.8843, 0.9817], ["O", 0.535, 0.7306, 0.6488], ["O", 0.6213, 0.3601, 0.7785], ["O", 0.4893, 0.9608, 0.8955], ["O", 0.2673, 0.034, 0.546], ["Nb", 0.9289, 0.859, 0.629], ["O", 0.8409, 0.966, 0.7413], ["O", 0.7579, 0.46, 0.5411], ["Mg", 0.3622, 0.9153, 0.514], ["O", 0.7626, 0.037, 0.8645], ["O", 0.2058, 0.6293, 0.7145], ["O", 0.1348, 0.6215, 0.4556], ["Mg", 0.6274, 0.6038, 0.616], ["O", 0.4569, 0.9638, 0.7926], ["Mg", 0.6521, 0.8365, 0.5341], ["O", 0.5142, 0.0233, 0.6132], ["Mg", 0.2126, 0.7524, 0.6678], ["Mg", 0.862, 0.6084, 0.57], ["Mg", 0.5158, 0.7876, 0.8094], ["O", 0.0593, 0.8585, 0.669], ["Mg", 0.3773, 0.3557, 0.9311], ["O", 0.2768, 0.2916, 0.5754], ["Mg", 0.8737, 0.0916, 0.5156], ["Mg", 0.1152, 0.3846, 0.9061], ["O", 0.5577, 0.7217, 0.9579], ["O", 0.2986, 0.8643, 0.709], ["O", 0.228, 0.0023, 0.9477], ["Mg", 0.3983, 0.6587, 0.516], ["Mg", 0.1591, 0.6369, 0.9275], ["O", 0.0011, 0.4975, 0.5698], ["O", 0.9309, 0.719, 0.7333], ["Mg", 0.7645, 0.0643, 0.6953], ["O", 0.4504, 0.4799, 0.7078], ["Mg", 0.5388, 0.3888, 0.6622], ["Mg", 0.2095, 0.0043, 0.6868], ["O", 0.7662, 0.2326, 0.6015], ["O", 0.635, 0.2267, 0.6882], ["O", 0.2422, 0.0012, 0.8564], ["Mg", 0.1388, 0.6407, 0.8387], ["Mg", 0.3607, 0.3092, 0.8477], ["Mg", 0.9594, 0.1316, 0.7574], ["O", 0.7795, 0.5567, 0.8339], ["Mg", 0.8223, 0.596, 0.6915], ["Nb", 0.889, 0.1754, 0.858], ["O", 0.4722, 0.8025, 0.5455], ["O", 0.9633, 0.7539, 0.5865], ["Mg", 0.6638, 0.5316, 0.7884], ["Mg", 0.7774, 0.7804, 0.7509], ["Mg", 0.44, 0.8406, 0.6071], ["Mg", 0.0224, 0.3167, 0.7021], ["O", 0.7801, 0.9768, 0.6396], ["O", 0.9952, 0.4613, 0.4835], ["Mg", 0.6864, 0.0699, 0.5965], ["Mg", 0.7794, 0.9897, 0.8035], ["O", 0.4667, 0.762, 0.748], ["Mg", 0.0416, 0.5871, 0.7381], ["Mg", 0.6617, 0.8501, 0.6578], ["Nb", 0.2326, 0.268, 0.6357], ["Mg", 0.1226, 0.5212, 0.5258], ["O", 0.5042, 0.1996, 0.8552], ["O", 0.5196, 0.5565, 0.4827], ["O", 0.7896, 0.7827, 0.9012], ["O", 0.8896, 0.3793, 0.9844], ["O", 0.06, 0.7995, 0.8632], ["Mg", 0.399, 0.1398, 0.5796], ["Mg", 0.1528, 0.1297, 0.9146], ["Mg", 0.854, 0.9479, 0.9111], ["O", 0.3003, 0.7749, 0.4808], ["Mg", 0.497, 0.124, 0.6693], ["O", 0.5129, 0.2395, 0.5406], ["Mg", 0.9349, 0.4823, 0.8409], ["O", 0.8073, 0.7461, 0.654], ["Mg", 0.5329, 0.6409, 0.7071], ["O", 0.7569, 0.5506, 0.9462], ["O", 0.4844, 0.9993, 0.4809], ["Mg", 0.4198, 0.0445, 0.8466], ["O", 0.9813, 0.0776, 0.8973], ["O", 0.1025, 0.0533, 0.7304], ["O", 0.974, 0.488, 0.687], ["O", 0.2606, 0.486, 0.8517], ["O", 0.2216, 0.4852, 0.9511], ["O", 0.9949, 0.0012, 0.5984], ["O", 0.3686, 0.086, 0.7154], ["O", 0.7826, 0.2323, 0.486], ["O", 0.6278, 0.127, 0.4416], ["Mg", 0.9489, 0.1772, 0.6004], ["Mg", 0.279, 0.7368, 0.7577], ["Mg", 0.2216, 0.1982, 0.7459], ["O", 0.0331, 0.5532, 0.8899], ["O", 0.2281, 0.4708, 0.6338], ["O", 0.7977, 0.1813, 0.797], ["O", 0.717, 0.0116, 0.5375], ["Nb", 0.1077, 0.925, 0.8294], ["O", 0.6947, 0.8299, 0.8027], ["Mg", 0.3358, 0.8836, 0.9149], ["O", 0.0685, 0.2516, 0.9531], ["O", 0.0214, 0.0407, 0.4814], ["O", 0.3038, 0.7067, 0.9014], ["Mg", 0.1389, 0.3748, 0.8044], ["O", 0.7683, 0.2719, 0.8794], ["O", 0.6908, 0.6278, 0.7355], ["Mg", 0.1369, 0.1389, 0.5187], ["O", 0.0098, 0.3117, 0.8527], ["O", 0.3099, 0.3083, 0.7881], ["Mg", 0.7363, 0.7197, 0.8478], ["O", 0.3822, 0.3652, 0.9938], ["O", 0.3005, 0.5163, 0.5332], ["O", 0.1352, 0.8402, 0.7797], ["Nb", 0.4454, 0.9365, 0.7342], ["Mg", 0.0102, 0.8833, 0.7322], ["O", 0.2687, 0.8276, 0.6165], ["O", 0.4865, 0.5443, 0.8086], ["O", 0.0585, 0.5346, 0.7974], ["O", 0.9763, 0.0299, 0.8143], ["O", 0.7131, 0.738, 0.4826], ["Mg", 0.4507, 0.4074, 0.7662], ["O", 0.9845, 0.211, 0.5418]]}, "structure_after_r2scan": {"lattice_angstrom": [[10.99, 0.0, 0.0], [0.0, 10.99, 0.0], [0.0, 0.0, 31.49]], "sites_fractional": [["Si", 0.9741, 0.9807, 0.4369], ["Si", 0.2725, 0.2746, 0.4354], ["Si", 0.0207, 0.518, 0.4375], ["Si", 0.2268, 0.7227, 0.4376], ["Si", 0.5117, 0.0217, 0.4317], ["Si", 0.7359, 0.2218, 0.4366], ["Si", 0.4754, 0.488, 0.4378], ["Si", 0.7653, 0.7768, 0.4382], ["Ge", 0.1226, 0.3751, 0.3936], ["Si", 0.373, 0.132, 0.3916], ["Ge", 0.1211, 0.871, 0.3964], ["Si", 0.3702, 0.6237, 0.3931], ["Ge", 0.6278, 0.3785, 0.3981], ["Si", 0.8773, 0.1236, 0.3922], ["Ge", 0.6191, 0.8705, 0.3932], ["Si", 0.8764, 0.6308, 0.397], ["Si", 0.9994, 0.249, 0.349], ["Ge", 0.248, 0.9993, 0.35], ["Si", 0.9985, 0.7488, 0.3497], ["Ge", 0.2493, 0.4992, 0.3476], ["Si", 0.5029, 0.254, 0.3495], ["Ge", 0.7486, 0.9993, 0.3482], ["Si", 0.4959, 0.7463, 0.3491], ["Ge", 0.7531, 0.5036, 0.3511], ["Si", 0.1236, 0.1264, 0.3054], ["Si", 0.3764, 0.3736, 0.3054], ["Si", 0.1236, 0.6264, 0.3054], ["Si", 0.3764, 0.8736, 0.3054], ["Si", 0.6236, 0.1264, 0.3054], ["Si", 0.8764, 0.3736, 0.3054], ["Si", 0.6236, 0.6264, 0.3054], ["Si", 0.8764, 0.8736, 0.3054], ["Si", 0.9986, 0.0014, 0.2627], ["Si", 0.2514, 0.2486, 0.2627], ["Si", 0.9986, 0.5014, 0.2627], ["Si", 0.2514, 0.7486, 0.2627], ["Si", 0.4986, 0.0014, 0.2627], ["Si", 0.7514, 0.2486, 0.2627], ["Si", 0.4986, 0.5014, 0.2627], ["Si", 0.7514, 0.7486, 0.2627], ["Ge", 0.1236, 0.3736, 0.2191], ["Si", 0.3764, 0.1264, 0.2191], ["Ge", 0.1236, 0.8736, 0.2191], ["Si", 0.3764, 0.6264, 0.2191], ["Ge", 0.6236, 0.3736, 0.2191], ["Si", 0.8764, 0.1264, 0.2191], ["Ge", 0.6236, 0.8736, 0.2191], ["Si", 0.8764, 0.6264, 0.2191], ["Si", 0.9986, 0.2486, 0.1745], ["Ge", 0.2514, 0.0014, 0.1745], ["Si", 0.9986, 0.7486, 0.1745], ["Ge", 0.2514, 0.5014, 0.1745], ["Si", 0.4986, 0.2486, 0.1745], ["Ge", 0.7514, 0.0014, 0.1745], ["Si", 0.4986, 0.7486, 0.1745], ["Ge", 0.7514, 0.5014, 0.1745], ["Si", 0.1236, 0.1264, 0.1309], ["Si", 0.3764, 0.3736, 0.1309], ["Si", 0.1236, 0.6264, 0.1309], ["Si", 0.3764, 0.8736, 0.1309], ["Si", 0.6236, 0.1264, 0.1309], ["Si", 0.8764, 0.3736, 0.1309], ["Si", 0.6236, 0.6264, 0.1309], ["Si", 0.8764, 0.8736, 0.1309], ["Si", 0.9985, 0.0043, 0.0866], ["Si", 0.2521, 0.2449, 0.0887], ["Si", 0.0008, 0.5022, 0.0881], ["Si", 0.2526, 0.7445, 0.0875], ["Si", 0.5018, 0.9996, 0.0886], ["Si", 0.7541, 0.2478, 0.0863], ["Si", 0.502, 0.5002, 0.087], ["Si", 0.7485, 0.7484, 0.089], ["Ge", 0.1217, 0.3659, 0.0462], ["Si", 0.3812, 0.1244, 0.0451], ["Ge", 0.1237, 0.8706, 0.0452], ["Si", 0.3788, 0.6227, 0.0422], ["Ge", 0.6269, 0.373, 0.0423], ["Si", 0.8819, 0.1327, 0.0393], ["Ge", 0.62, 0.8683, 0.0446], ["Si", 0.8758, 0.6312, 0.0457], ["Si", 0.9891, 0.2783, 0.9949], ["Ge", 0.2707, 0.9796, 0.0025], ["Si", 0.9747, 0.7757, 0.0025], ["Ge", 0.2674, 0.4696, 0.0021], ["Si", 0.488, 0.2587, 0.0007], ["Ge", 0.7607, 0.9842, 0.0007], ["Si", 0.4827, 0.7637, 0.9987], ["Ge", 0.7728, 0.4898, 0.9989], ["Mg", 0.661, 0.5855, 0.5131], ["Mg", 0.1564, 0.9605, 0.5947], ["O", 0.535, 0.21, 0.9553], ["O", 0.0422, 0.2924, 0.761], ["O", 0.389, 0.2611, 0.6421], ["O", 0.4613, 0.4783, 0.8961], ["Mg", 0.8851, 0.641, 0.922], ["O", 0.1977, 0.3188, 0.695], ["O", 0.843, 0.2329, 0.7059], ["Mg", 0.3286, 0.4663, 0.59], ["O", 0.2294, 0.2362, 0.4827], ["O", 0.2816, 0.7021, 0.8192], ["O", 0.5012, 0.462, 0.5992], ["O", 0.0175, 0.7072, 0.9602], ["Nb", 0.3761, 0.6031, 0.8584], ["O", 0.6933, 0.4839, 0.652], ["Mg", 0.7053, 0.2713, 0.7456], ["Mg", 0.03, 0.4804, 0.6287], ["O", 0.5672, 0.9778, 0.7044], ["O", 0.6848, 0.6846, 0.5674], ["Mg", 0.6241, 0.3493, 0.5701], ["Mg", 0.7558, 0.3153, 0.6572], ["O", 0.5435, 0.7101, 0.8658], ["Mg", 0.641, 0.2878, 0.8351], ["O", 0.7099, 0.9958, 0.9473], ["O", 0.38, 0.8635, 0.983], ["O", 0.2591, 0.266, 0.8959], ["O", 0.1991, 0.0994, 0.6339], ["Mg", 0.2583, 0.4895, 0.6938], ["Mg", 0.6119, 0.8464, 0.9135], ["Mg", 0.6188, 0.1119, 0.9079], ["O", 0.8626, 0.8861, 0.4495], ["O", 0.3796, 0.3759, 0.4519], ["Mg", 0.5906, 0.1197, 0.5074], ["Mg", 0.8897, 0.3602, 0.5262], ["O", 0.0247, 0.2934, 0.6362], ["Mg", 0.5948, 0.5859, 0.9161], ["Mg", 0.3483, 0.3341, 0.5185], ["O", 0.887, 0.8847, 0.9837], ["O", 0.5173, 0.7336, 0.6501], ["O", 0.6002, 0.3624, 0.7802], ["O", 0.4901, 0.9669, 0.8949], ["O", 0.2526, 0.0306, 0.5474], ["Nb", 0.9078, 0.8601, 0.6386], ["O", 0.8246, 0.9848, 0.7416], ["O", 0.7438, 0.4551, 0.541], ["Mg", 0.3483, 0.9132, 0.5143], ["O", 0.7625, 0.0269, 0.8651], ["O", 0.1888, 0.6362, 0.7171], ["O", 0.1267, 0.6178, 0.4545], ["Mg", 0.5981, 0.6049, 0.6149], ["O", 0.4453, 0.9826, 0.796], ["Mg", 0.6371, 0.8329, 0.5346], ["O", 0.4952, 0.0219, 0.6149], ["Mg", 0.1925, 0.7594, 0.6711], ["Mg", 0.8402, 0.5949, 0.5732], ["Mg", 0.5152, 0.8119, 0.8123], ["O", 0.0424, 0.867, 0.6758], ["Mg", 0.4193, 0.315, 0.9212], ["O", 0.2564, 0.2919, 0.5753], ["Mg", 0.8617, 0.0857, 0.5161], ["Mg", 0.1259, 0.3916, 0.9067], ["O", 0.5513, 0.7215, 0.9562], ["O", 0.284, 0.8721, 0.7104], ["O", 0.2269, 0.0065, 0.9501], ["Mg", 0.3854, 0.6547, 0.5159], ["Mg", 0.1503, 0.6452, 0.9274], ["O", 0.986, 0.4949, 0.5688], ["O", 0.9349, 0.7448, 0.7501], ["Mg", 0.7447, 0.073, 0.6959], ["O", 0.4321, 0.4866, 0.7069], ["Mg", 0.515, 0.3896, 0.6617], ["Mg", 0.1895, 0.0101, 0.6883], ["O", 0.7466, 0.2308, 0.6019], ["O", 0.6125, 0.2363, 0.6885], ["O", 0.2361, 0.0074, 0.8634], ["Mg", 0.1129, 0.6453, 0.8394], ["Mg", 0.3448, 0.3307, 0.846], ["Mg", 0.9399, 0.1461, 0.7574], ["O", 0.7554, 0.5446, 0.8375], ["Mg", 0.7921, 0.5897, 0.69], ["Nb", 0.8811, 0.1722, 0.858], ["O", 0.4563, 0.7991, 0.5469], ["O", 0.9296, 0.7276, 0.6053], ["Mg", 0.6403, 0.5348, 0.7904], ["Mg", 0.7686, 0.787, 0.7459], ["Mg", 0.4183, 0.8411, 0.6081], ["Mg", 0.0012, 0.3293, 0.7024], ["O", 0.7587, 0.9813, 0.6411], ["O", 0.986, 0.4549, 0.4823], ["Mg", 0.6672, 0.0688, 0.5967], ["Mg", 0.772, 0.9912, 0.8031], ["O", 0.4507, 0.7755, 0.7524], ["Mg", 0.0216, 0.5991, 0.7411], ["Mg", 0.6343, 0.8615, 0.6609], ["Nb", 0.2085, 0.2713, 0.6359], ["Mg", 0.1088, 0.515, 0.5254], ["O", 0.4922, 0.223, 0.862], ["O", 0.5088, 0.5526, 0.4832], ["O", 0.7805, 0.7743, 0.9009], ["O", 0.8877, 0.3812, 0.9854], ["O", 0.0431, 0.8074, 0.8644], ["Mg", 0.3798, 0.1409, 0.5816], ["Mg", 0.1524, 0.1313, 0.9153], ["Mg", 0.8578, 0.9352, 0.9104], ["O", 0.2887, 0.7717, 0.481], ["Mg", 0.4764, 0.1279, 0.6707], ["O", 0.4973, 0.2358, 0.5413], ["Mg", 0.9184, 0.4804, 0.8433], ["O", 0.7844, 0.7718, 0.675], ["Mg", 0.513, 0.6497, 0.7106], ["O", 0.7459, 0.5453, 0.9472], ["O", 0.4728, 0.9947, 0.4807], ["Mg", 0.4088, 0.0649, 0.8517], ["O", 0.989, 0.0638, 0.8921], ["O", 0.0827, 0.071, 0.7294], ["O", 0.9546, 0.5034, 0.6881], ["O", 0.2414, 0.4861, 0.8552], ["O", 0.2015, 0.4963, 0.9529], ["O", 0.9735, 0.9893, 0.6016], ["O", 0.3469, 0.0958, 0.7171], ["O", 0.7763, 0.2301, 0.4865], ["O", 0.6205, 0.1238, 0.4432], ["Mg", 0.9314, 0.1725, 0.6022], ["Mg", 0.2602, 0.748, 0.7604], ["Mg", 0.2007, 0.2072, 0.7457], ["O", 0.02, 0.5574, 0.8901], ["O", 0.2095, 0.4752, 0.6338], ["O", 0.7836, 0.193, 0.8004], ["O", 0.7023, 0.0083, 0.5382], ["Nb", 0.0941, 0.9439, 0.8368], ["O", 0.6903, 0.8315, 0.801], ["Mg", 0.3336, 0.8911, 0.9156], ["O", 0.0608, 0.2506, 0.9518], ["O", 0.0123, 0.0365, 0.4824], ["O", 0.2985, 0.7141, 0.9023], ["Mg", 0.1221, 0.3823, 0.8047], ["O", 0.7538, 0.254, 0.8843], ["O", 0.6752, 0.6246, 0.737], ["Mg", 0.1254, 0.1377, 0.519], ["O", 0.995, 0.3099, 0.8536], ["O", 0.2919, 0.3149, 0.7874], ["Mg", 0.7334, 0.7182, 0.8457], ["O", 0.3843, 0.3593, 0.9845], ["O", 0.2858, 0.5128, 0.5323], ["O", 0.1425, 0.8797, 0.7857], ["Nb", 0.4251, 0.9498, 0.7379], ["Mg", 0.001, 0.9064, 0.7409], ["O", 0.2466, 0.8268, 0.6182], ["O", 0.4616, 0.5433, 0.8077], ["O", 0.0363, 0.536, 0.7992], ["O", 0.9635, 0.0427, 0.8121], ["O", 0.7059, 0.7359, 0.483], ["Mg", 0.4322, 0.4104, 0.7647], ["O", 0.9714, 0.2042, 0.5437]]}, "definitions": "The barrier for holes is the channel's valence edge less the insulator's, and that for electrons is the insulator's conduction edge less the channel's. By our own rule, the glass's valence edge passes over one filled level for every 20 anions, which in oxides usually puts it 0.2 to 0.7 eV under the highest, and with nitrogen can put it further. Its conduction edge passes over up to as many empty levels that are spread over fewer than ten atoms.", "run_times": ["r²SCAN and HSE06 on the channel's crystal in our DFT code (8 atoms): 120 s on 16 vCPUs (Intel Xeon).", "melt, quench and vibrations of the glass with PET-MAD, 6 runs (125 atoms): 2,268 to 2,381 s each on 4 vCPUs (AMD EPYC).", "r²SCAN relaxation of the glass in our DFT code, 6 runs (125 atoms): 158 to 848 s each on 16 vCPUs (Intel Xeon).", "levels of the glass in our DFT code, once with HSE06 and twice with dielectric-dependent PBE0, 6 runs (125 atoms): 310 to 612 s each on 16 vCPUs (AMD EPYC, Intel Xeon).", "melt and quench of the insulator on the channel with PET-MAD, 10 runs (243 atoms): 955 to 2,153 s each on 16 vCPUs (AMD EPYC, Intel Xeon).", "r²SCAN relaxation of the stack in our DFT code, 10 runs (243 atoms): 120 to 474 s each on 16 vCPUs (AMD EPYC, Intel Xeon)."]}